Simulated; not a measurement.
{"formula": "Sb2Se3", "space_group": "Pnma", "property": "the optical frequencies, with the atoms that move in each", "method": {"name": "lattice dynamics at Γ, starting from the crystal as relaxed in PBEsol", "program": "our DFT code", "run_in": "PBEsol", "as_run": ["Our DFT code calculated the vibrations at Γ by perturbation theory in PBEsol, for the relaxed crystal."], "in_general": "The harmonic frequencies at the zone centre of the primitive cell are calculated in the ground state's own method and magnetic order, for a metal or an insulator. They leave out the longitudinal shift, anharmonicity and the rest of the zone, so they can't show that a crystal is stable. Against 15 or more crystals' measurements, r²SCAN's and HSE06's highest frequency was typically 2 or 3% off, more if soft. Our DFT code gives the force constants, or VASP the forces on displaced atoms, from which our own scripts take them. The scripts impose the crystal's symmetry and the acoustic sum rule, and find the modes."}, "notes": ["Our DFT code calculated the vibrations at Γ by perturbation theory in PBEsol, for the relaxed crystal."], "caution": "Some of these results are doubtful; see the notes after them.", "structure": {"cell": {"a": 11.801, "b": 3.979, "c": 11.321}, "sites": [["Sb", "4c", 0.0238, 0.25, 0.1709], ["Sb", "4c", 0.3506, 0.25, 0.9621], ["Se", "4c", 0.0534, 0.25, 0.6326], ["Se", "4c", 0.2143, 0.25, 0.3039], ["Se", "4c", 0.3707, 0.25, 0.5521]], "relaxed_in": "PBEsol", "starting_structure": "a measured one from the Crystallography Open Database"}, "values": {"lowest_optical_vibration_at_Γ_in_cm⁻¹": 17, "highest_vibration_at_Γ_without_the_longitudinal_shift_in_cm⁻¹": 215}, "notes_on_the_results": {"notes": ["Optical vibrations at Γ in cm⁻¹, each with the element that has the largest share of its kinetic energy: 17 (55% Sb), 29 (63% Sb), 38 (69% Sb), 39 (57% Sb), 44 (77% Sb), 45 (86% Sb), 47 (84% Sb), 53 (50% Sb), 53 (77% Sb), 54 (76% Sb), 56 (72% Sb), 57 (59% Sb), 57 (73% Sb), 61 (66% Sb), 64 (56% Se), 67 (51% Se), 71 (55% Sb), 77 (52% Sb), 83 (55% Sb), 90 (58% Se), 90 (55% Se), 91 (70% Se), 96 (64% Se), 97 (62% Se), 100 (57% Se), 105 (74% Se), 110 (93% Se), 112 (62% Se), 115 (95% Se), 118 (92% Se), 120 (91% Se), 126 (95% Se), 126 (96% Se), 128 (89% Se), 130 (82% Se), 131 (90% Se), 132 (87% Se), 141 (73% Se), 144 (73% Se), 144 (77% Se), 144 (81% Se), 151 (90% Se), 156 (90% Se), 167 (71% Se), 168 (72% Se), 173 (78% Se), 176 (75% Se), 176 (50% Sb), 178 (56% Se), 179 (68% Se), 190 (59% Se), 194 (60% Se), 196 (63% Se), 200 (56% Se), 201 (56% Se), 209 (55% Se), 215 (58% Se). In a polar crystal these are the transverse frequencies.", "The lowest frequency is too near zero to tell whether the crystal would distort, since for such a vibration a real one under 20 cm⁻¹ can't be told from an imaginary one.", "Each element's frequency in cm⁻¹, if one of its atoms moved in every primitive cell, all in step, with the other atoms held, as a root mean square over sites and directions: Sb 110 and Se 131. That leaves out the forces between an atom and its own copies, the nearest 4.0 Å away, so an atom that moved alone could be far faster. The root mean square of all the frequencies at Γ, with the three acoustic ones as zero, is 123 cm⁻¹."], "on_the_method": {"caveats": ["The lowest frequency is too near zero to tell whether the crystal would distort, since for such a vibration a real one under 20 cm⁻¹ can't be told from an imaginary one."]}}, "run_times": {"this_calculation": ["Our DFT code, PBEsol DFPT Γ-point phonons with their ground state, 2 runs (20 atoms): 20 min (84 k-points) and 64 min (288 k-points) on 16 vCPUs (Intel Xeon)."]}}